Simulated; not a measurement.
{"formula": "CaSi2O5", "space_group": "C2/c", "property": "relaxed structure and ground state", "method": {"name": "r²SCAN", "program": "dft", "in_general": "The crystal is relaxed with density functional theory in a plane-wave PAW code, using r²SCAN, a meta-GGA functional, with spin. DFT starts from a learned potential's guess (PET-MAD or PET-OMat) where that lies near the starting structure, and from the starting structure too where the guess goes far. A few collinear magnetic orders are tried wherever a moment survives, and the relaxation keeps the starting symmetry unless such an order lowers it. All this is at 0 K, for perfectly ordered crystals, without zero-point energy, spin–orbit coupling, a Hubbard U or long-range dispersion forces."}, "values": {"volume_Å3_per_atom": 10.04, "density_g_per_cm3": 3.64, "formation_energy_eV_per_atom": -3.12, "cohesive_energy_eV_per_atom": 6.32, "band_gap_eV": 5.84, "least_direct_gap_eV": 6.06, "magnetic_order": "none"}, "structure": {"cell": {"a": 6.355, "b": 8.393, "c": 6.561, "beta": 113.35}, "sites": [["Ca", "4e", 0, 0.3286, 0.25], ["Si", "4a", 0, 0, 0], ["Si", "4e", 0, 0.6857, 0.25], ["O", "4e", 0, 0.0593, 0.25], ["O", "8f", 0.0957, 0.2003, 0.6037], ["O", "8f", 0.1977, 0.4332, 0.9129]], "relaxed_in": "r²SCAN", "starting_structure": "a guess that was made from an entry of the Crystallography Open Database, and that a learned potential may have relaxed", "before_relaxation": {"space_group": "C2/c", "cell": {"a": 6.407, "b": 8.484, "c": 6.623, "beta": 113.15}, "sites": [["Ca", "4e", 0, 0.3291, 0.25], ["Si", "4a", 0, 0, 0], ["Si", "4e", 0, 0.686, 0.25], ["O", "4e", 0, 0.0596, 0.25], ["O", "8f", 0.0958, 0.2003, 0.6029], ["O", "8f", 0.1967, 0.4331, 0.9132]]}}, "notes_on_the_results": {"notes": ["Relaxed CaSi₂O₅: space group C2/c, 16 atoms in the primitive cell, 10.04 Å³ per atom, 3.64 g/cm³", "Neighbours: Ca has 9 O (7 at 2.26 to 2.41 and 2 at 3.07 Å) and 1 Si at 3.00 Å [2 more O at 3.36 Å]. Si1 has 6 O (2 at 1.71, 2 at 1.83 and 2 at 1.86 Å) [SiO₆ octahedron]. Si2 has 4 O at 1.63 Å [SiO₄ tetrahedron, angles 104 to 112°]. O1 has 2 Si at 1.71 Å (146° apart) and 1 Ca at 2.26 Å. O2 has 2 Si at 1.63 and 1.83 Å (128° apart) and 2 Ca at 2.37 and 2.41 Å. O3 has 2 Si at 1.63 and 1.86 Å (145° apart) and 2 Ca at 2.38 and 3.07 Å. The shortest Si–Si distance is 3.11 Å and Ca–Ca 3.79 Å.", "Formation energy: −3.120 eV per atom, from fcc Ca (space group Fm-3m), Si (space group Fd-3m) and O₂ molecules.", "Magnetism: no moments survive from a start with parallel spins.", "Band gap (r²SCAN): 5.84 eV, indirect, from a point near k = (0.43, 0.04, −0.19) to Γ. The least direct gap is 6.06 eV, at Γ. Here k is in the reciprocal axes of the conventional cell."]}, "run_times": {"this_calculation": ["The learned potential PET-MAD, first guess at the structure, which DFT may not use (16 atoms): 13 s on 4 vCPUs (AMD EPYC).", "r²SCAN single point (16 atoms, 63 k-points, spin-polarised): 9 s on 4 vCPUs (AMD EPYC).", "r²SCAN single point (16 atoms, 294 k-points): 15 s on 16 vCPUs (Intel Xeon).", "r²SCAN relaxation (16 atoms, 63 k-points, 5 steps): 5 s on 16 vCPUs (AMD EPYC).", "r²SCAN single point with band energies (16 atoms, 63 k-points, bands at 115 k-points): 6 s on 16 vCPUs (AMD EPYC).", "r²SCAN single point with band energies, 2 runs (16 atoms, 63 k-points): 8 s (bands at 15 k-points) and 10 s (bands at 28 k-points) on 4 vCPUs (AMD EPYC).", "Together these used 9.6 vCPU-minutes."]}}